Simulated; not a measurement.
{"formula": "V2SeS3", "space_group": "Pm", "property": "magnetic ground state among collinear orders", "method": {"name": "r²SCAN+rVV10", "program": "dft", "known_error": "On metals of V to Ni other than oxides and halides in our tests, it told rightly whether a magnet has a net moment or is an antiferromagnet in 82 of 96, made strong magnets' net moments 14% too large on average, and gave moments to 13 of 22 that have no magnetic order. Its competing phases and elements may have used any of our builds. Put on one zero, their energies agreed within 0.13 meV per atom in nine of ten, but about one magnetic run in fifty ended in another state."}, "notes": ["The moments are spins alone, and a site's is that within a sphere whose radius is about 0.4 of its atom's shortest bond.", "A label such as V1 counts that element's sites, in the structure's order.", "The polarisation is averaged over about 0.1 eV.", "Moments that are too large can reverse the polarisation's sign, as they do in iron.", "In our tests, without rVV10, r²SCAN made most magnetic metals' net moments too large, a few by over half. A weak moment can be several times too large, and even a large one may not be real.", "Without a U, r²SCAN+rVV10 can turn an insulating sulfide or selenide with moments into a metal, as r²SCAN did GaV₄S₈ in our tests, though most such metals had no gap in HSE06 either."], "caution": "Some of these results are doubtful; see the notes after them.", "structure": {"cell": {"a": 5.782, "b": 3.266, "c": 5.821, "beta": 89.82}, "sites": [["V", "1a", 0, 0, 0], ["V", "1b", 0.459, 0.5, -0.0043], ["Se", "1a", 0.6515, 0, 0.7318], ["S", "1a", 0.315, 0, 0.2455], ["S", "1b", 0.1487, 0.5, 0.7452], ["S", "1b", 0.8107, 0.5, 0.2216]], "relaxed_in": "r²SCAN+rVV10", "starting_structure": "a calculated one from the Open Quantum Materials Database"}, "values": {"magnetic_order": "ferromagnetic", "kind_of_order_is_decided_in_this_method": false, "net_moment_μB_per_formula_unit": 2.05, "magnetisation_T": 0.22, "site_moments_μB": {"V1": 1.07, "V2": 1.04, "Se": -0.14, "S1": -0.08, "S2": -0.1, "S3": -0.09}, "spin_polarisation_at_fermi_level_percent": 79, "list_of_orders": [{"order": "parallel spins", "energy_meV_per_magnetic_atom": 0}, {"order": "spins opposed in none of the V1–V2 pairs at 3.12 Å, none at 3.52 Å and all of the V1–V1 pairs at 5.82 Å", "energy_meV_per_magnetic_atom": 3.5}, {"order": "spins opposed in none of the V1–V2 pairs at 3.12 Å, all at 3.52 Å and none of the V1–V1 pairs at 5.82 Å", "energy_meV_per_magnetic_atom": 24}, {"order": "spins opposed in all of the V1–V2 pairs at 3.12 Å, all at 3.52 Å and none of the V1–V1 pairs at 5.82 Å", "energy_meV_per_magnetic_atom": 91}]}, "ground_state": {"method": "r²SCAN+rVV10", "program": "dft", "energy_above_hull_meV_per_atom": 52}, "notes_on_the_results": {"notes": ["By their coarse meshes of k-points, the list's energies can be several meV off.", "The magnetic order is undecided, since the lowest states are too close to rank with confidence. One of them has opposed spins and no net moment, and the values are for another.", "This is the lowest state found from 18 collinear starts. The list's distances and energies, per V, are from rougher runs with fewer k-points, on the structure relaxed from parallel spins. With the two compared states relaxed and with the full k-points, the best other state lies 3.3 meV per V higher. The list leaves out further states, from +27 up."]}}